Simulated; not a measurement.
{"material": "amorphous Y₂₉Hf₂₈Al₂₅La₁₈ oxide", "family": "amorphous high-κ oxides", "design": {"base": "Hf", "second": "La", "second_percent": 18, "third": "Al", "third_percent": 25, "fourth": "Y", "fourth_percent": 29, "nitrogen": 0}, "nominal_atomic_percent": {"Al": 9.47, "Hf": 10.61, "La": 6.82, "O": 62.12, "Y": 10.98}, "method": "One cell of this glass, which learned potentials quenched from the melt and DFT then relaxed. One cell's values scatter about the glass's. Springs kept the hot anions from pairing. So fast a quench leaves more disorder than a real glass has, and the composition may really crystallise or unmix. VASP then calculated the cells in r²SCAN+rVV10 at one k-point, without spin. A cell counts as relaxed if no force is over 0.15 eV/Å. A learned potential proposes how the ions follow a strain or a field, and directions in which it slides are pinned. That can leave one cell's modulus a fifth too high. The moduli are Voigt's averages, an upper bound. Neighbours are counted within 1.32 times the cation's usual distance to its three nearest anions, and their means are over the cations. The mean bond length averages each kind of bond's median. The formation energy is from the elements' crystals and molecules, whose runs had their own cutoff and k-meshes, with no correction. The electrons' responses are plain r²SCAN's. The spectrum is of independent electrons on a finer mesh, with the empty bands raised by HSE06's shift. Tauc's line is fitted where α is 30,000 to 200,000 per cm, and no gap is given where it ends well below the cells' lowest transitions. The index is at 633 nm, from ε∞ in a finite field, with that spectrum's dispersion.", "check_against_measurements": {"summary": "Against measurements on dense films and bulk glasses of oxides and oxynitrides, this method's mean error, and its root-mean-square error in a change, were: density 1% low and 5% (45 cases); Young's modulus 18% low and 21% (29 cases); index 1% high and 3% (34 cases); dielectric constant κ 3% low and 37% (76 cases); Tauc gap 13% low and 23% (31 cases, and 1 with no value). Over amorphous materials of all sorts, they were 1% high and 2% for 50 bond lengths, and 1% high and 13% for 53 coordination numbers. No formation energy or thermal conductivity was compared.", "properties": {"density": {"bar": "met", "least_change_taken_as_resolved": "12%"}, "Young's modulus": {"bar": "missed, with an error in a change of 21% (23% among films), against a bar of 11% and 64% for predicting no change", "least_change_taken_as_resolved": "26%"}, "refractive index": {"bar": "missed, with an error in a change of 4.1% among films, against a bar of 3.5% and 19% for predicting no change", "least_change_taken_as_resolved": "7%"}, "dielectric constant κ": {"bar": "missed, with an error in a change of 37% (45% among films), against a bar of 15% and 90% for predicting no change", "least_change_taken_as_resolved": "57%"}, "Tauc gap": {"bar": "missed, with an error in a change of 23%, against a bar of 9% and 39% for predicting no change", "least_change_taken_as_resolved": "26%"}, "mean bond length": {"bar": "missed, with an error in a change of 2.7% among films, against a bar of 2% and 22% for predicting no change", "least_change_taken_as_resolved": "4%"}, "mean coordination number": {"bar": "missed, with an error in a change of 13% (15% among films), against a bar of 10% and 69% for predicting no change", "least_change_taken_as_resolved": "17%"}}}, "atoms_in_the_cell": {"Al": 9, "Hf": 11, "La": 6, "O": 61, "Y": 11}, "density_g_per_cm3": 6.264, "youngs_modulus_gpa": 114.097, "mean_coordination": 6.0, "mean_bond_length_angstrom": 2.207, "formation_energy_ev_per_atom": -3.654, "bulk_modulus_gpa": 94.036, "shear_modulus_gpa": 43.959, "failures": [], "structure_from_the_learned_potential": {"cubic_cell_side_angstrom": 10.987, "positions_angstrom": {"Al": [[5.517, 10.572, 0.62], [4.909, 6.753, 2.854], [3.171, 1.437, 0.847], [7.298, 4.99, 10.524], [9.895, 7.707, 1.198], [10.196, 0.048, 4.104], [9.347, 3.607, 0.257], [6.166, 7.48, 0.199], [1.775, 9.587, 5.708]], "Hf": [[9.138, 1.27, 7.986], [9.903, 4.176, 5.425], [6.828, 6.518, 6.225], [3.819, 7.487, 5.376], [1.127, 7.244, 9.886], [4.304, 4.168, 7.442], [3.941, 1.189, 6.608], [3.895, 5.013, 10.972], [6.127, 0.669, 8.754], [1.084, 1.913, 6.235], [8.945, 0.153, 0.76]], "La": [[8.526, 8.929, 9.296], [9.92, 8.288, 5.999], [6.473, 2.534, 1.466], [4.066, 10.764, 3.511], [4.285, 8.58, 8.871], [3.688, 3.521, 3.646]], "O": [[8.153, 7.261, 7.57], [8.658, 10.314, 4.584], [5.453, 1.03, 10.614], [3.439, 5.621, 6.187], [3.808, 10.505, 1.11], [5.798, 9.352, 3.9], [7.933, 4.976, 5.342], [10.102, 6.936, 10.603], [0.147, 1.799, 8.191], [8.125, 0.705, 9.688], [2.639, 1.467, 4.988], [6.69, 9.751, 8.159], [4.55, 3.16, 5.698], [2.066, 6.017, 0.241], [6.137, 4.893, 7.293], [8.874, 2.125, 1.08], [7.805, 7.866, 5.034], [10.697, 1.663, 4.68], [10.471, 10.584, 10.577], [4.425, 1.804, 2.226], [0.572, 5.192, 8.897], [1.851, 1.147, 2.097], [2.027, 0.954, 10.414], [5.342, 2.311, 7.855], [5.78, 4.235, 10.779], [6.97, 10.958, 1.632], [8.6, 4.071, 9.678], [3.082, 3.182, 0.387], [10.241, 0.086, 2.323], [1.73, 10.898, 6.897], [3.291, 4.588, 9.087], [5.439, 0.744, 5.308], [1.902, 9.099, 10.152], [4.655, 6.897, 10.578], [6.036, 9.16, 10.729], [2.66, 2.561, 7.514], [3.428, 7.624, 3.326], [3.495, 9.564, 5.465], [1.68, 7.786, 5.76], [10.794, 7.889, 8.293], [8.111, 4.622, 1.089], [7.386, 6.692, 10.194], [0.862, 3.868, 5.949], [6.341, 7.185, 1.935], [9.035, 2.928, 6.699], [2.532, 7.209, 8.425], [5.464, 6.352, 4.473], [9.761, 10.421, 7.624], [9.174, 7.125, 2.679], [0.063, 3.471, 0.381], [0.604, 8.126, 1.543], [10.263, 5.938, 6.334], [5.3, 7.858, 6.703], [6.465, 3.495, 3.539], [0.409, 9.884, 4.677], [9.694, 4.102, 3.464], [1.574, 4.363, 3.085], [8.715, 9.035, 0.888], [7.407, 0.992, 7.012], [4.34, 10.867, 8.1], [4.085, 5.406, 2.075]], "Y": [[1.239, 10.251, 1.047], [1.816, 6.364, 2.316], [7.892, 5.372, 3.15], [1.545, 3.159, 9.664], [1.422, 5.901, 7.004], [9.529, 5.844, 8.629], [7.677, 8.913, 2.98], [0.949, 10.683, 8.915], [6.763, 2.914, 5.801], [0.28, 2.705, 2.481], [6.717, 10.006, 5.868]]}}, "structure_relaxed_by_dft": {"cubic_cell_side_angstrom": 10.98, "positions_angstrom": {"Al": [[5.518, 10.567, 0.621], [4.908, 6.767, 2.857], [3.178, 1.437, 0.844], [7.29, 4.982, 10.508], [9.891, 7.696, 1.195], [10.181, 0.048, 4.107], [9.348, 3.616, 0.264], [6.172, 7.48, 0.198], [1.771, 9.592, 5.704]], "Hf": [[9.13, 1.279, 7.99], [9.885, 4.166, 5.413], [6.816, 6.513, 6.225], [3.82, 7.494, 5.374], [1.114, 7.231, 9.873], [4.302, 4.16, 7.43], [3.93, 1.176, 6.6], [3.891, 5.015, 10.965], [6.123, 0.674, 8.754], [1.078, 1.917, 6.236], [8.942, 0.153, 0.761]], "La": [[8.535, 8.918, 9.29], [9.907, 8.28, 5.988], [6.49, 2.532, 1.467], [4.054, 10.766, 3.511], [4.263, 8.582, 8.882], [3.683, 3.519, 3.628]], "O": [[8.15, 7.255, 7.555], [8.642, 10.307, 4.582], [5.43, 1.032, 10.611], [3.444, 5.61, 6.164], [3.813, 10.488, 1.119], [5.78, 9.33, 3.895], [7.923, 4.971, 5.34], [10.097, 6.911, 10.603], [0.149, 1.806, 8.195], [8.122, 0.709, 9.7], [2.632, 1.453, 4.976], [6.696, 9.752, 8.16], [4.543, 3.153, 5.687], [2.063, 6.01, 0.236], [6.135, 4.898, 7.309], [8.9, 2.128, 1.089], [7.8, 7.85, 5.022], [10.669, 1.659, 4.701], [10.466, 10.556, 10.574], [4.44, 1.799, 2.219], [0.576, 5.201, 8.888], [1.866, 1.143, 2.107], [2.034, 0.949, 10.414], [5.336, 2.308, 7.843], [5.772, 4.225, 10.776], [6.976, 10.96, 1.621], [8.595, 4.059, 9.674], [3.08, 3.184, 0.402], [10.234, 0.097, 2.329], [1.727, 10.903, 6.89], [3.286, 4.584, 9.08], [5.443, 0.748, 5.308], [1.912, 9.09, 10.136], [4.656, 6.893, 10.578], [6.041, 9.161, 10.72], [2.662, 2.563, 7.498], [3.424, 7.637, 3.329], [3.496, 9.576, 5.493], [1.684, 7.789, 5.755], [10.773, 7.887, 8.298], [8.102, 4.623, 1.082], [7.379, 6.684, 10.18], [0.852, 3.867, 5.948], [6.343, 7.181, 1.934], [9.026, 2.943, 6.723], [2.53, 7.204, 8.412], [5.465, 6.356, 4.474], [9.758, 10.422, 7.624], [9.182, 7.118, 2.684], [0.073, 3.482, 0.375], [0.605, 8.123, 1.53], [10.259, 5.934, 6.319], [5.302, 7.869, 6.699], [6.457, 3.491, 3.532], [0.406, 9.879, 4.671], [9.678, 4.08, 3.451], [1.569, 4.362, 3.074], [8.712, 9.021, 0.883], [7.402, 0.995, 7.021], [4.342, 10.859, 8.1], [4.076, 5.421, 2.077]], "Y": [[1.252, 10.242, 1.041], [1.813, 6.368, 2.316], [7.884, 5.375, 3.152], [1.55, 3.163, 9.657], [1.428, 5.89, 6.985], [9.519, 5.815, 8.601], [7.68, 8.904, 2.987], [0.943, 10.677, 8.915], [6.75, 2.899, 5.781], [0.273, 2.695, 2.468], [6.701, 9.992, 5.874]]}}, "run_times": ["melt and quench on the learned potential PET-MAD-S 1.6 (with VASP's single points, to correct its pressure), 6 runs (98 to 103 atoms): 4,267 to 8,634 s each on 4 vCPUs (AMD EPYC, Intel Xeon).", "r²SCAN+rVV10 relaxation in VASP, 6 runs (98 to 103 atoms): 429 to 905 s each on 16 vCPUs (AMD EPYC, Intel Xeon).", "r²SCAN response to a field in VASP, 4 runs (100 to 103 atoms): 1,970 to 4,551 s each on 16 vCPUs (AMD EPYC).", "r²SCAN+rVV10 force constants in VASP, 4 runs (100 to 103 atoms): 602 to 864 s each on 16 vCPUs (AMD EPYC, Intel Xeon).", "r²SCAN+rVV10 elastic constants in VASP, 6 runs (98 to 103 atoms): 1,071 to 2,420 s each on 16 vCPUs (AMD EPYC).", "HSE06 levels in VASP, 4 runs (100 to 103 atoms): 289 to 474 s each on 16 vCPUs (AMD EPYC, Intel Xeon).", "r²SCAN optical spectrum in VASP, 4 runs (100 to 103 atoms): 626 to 836 s each on 16 vCPUs (AMD EPYC, Intel Xeon).", "r²SCAN response to a field in VASP (again, by damped steps, as the Born charges had missed their sum rule) (100 atoms): 3,722 s on 16 vCPUs (AMD EPYC)."]}